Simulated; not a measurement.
{"formula": "K2ZnSiO4", "space_group": "Pca2_1", "property": "band gap", "method": {"name": "HSE06, without phonons or spin–orbit coupling, but for the values that name the coupling", "program": "dft", "known_error": "In our tests on crystals other than halides to which it gave 4 to 6 eV, HSE06 missed 14 measured band gaps by 0.4 eV on average, nearly always too narrow, and 28 edges of absorption by as much, either way."}, "notes": ["Coordinates of k are in the reciprocal axes of the conventional cell."], "structure": {"cell": {"a": 10.862, "b": 5.408, "c": 15.617}, "sites": [["K", "4a", 0.017, 0.0055, 0], ["K", "4a", 0.0153, 0.5059, 0.3761], ["K", "4a", 0.2345, 0.5548, 0.7524], ["K", "4a", 0.239, 0.0517, 0.6209], ["Zn", "4a", 0.0085, 0.5089, 0.1264], ["Zn", "4a", 0.2413, 0.0374, 0.8741], ["Si", "4a", 0.0072, 0.0107, 0.2491], ["Si", "4a", 0.2349, 0.533, 0.5026], ["O", "4a", 0.0127, 0.2824, 0.727], ["O", "4a", 0.0253, 0.8293, 0.6628], ["O", "4a", 0.0835, 0.9159, 0.829], ["O", "4a", 0.1051, 0.4071, 0.5341], ["O", "4a", 0.1497, 0.0732, 0.2766], ["O", "4a", 0.1756, 0.5666, 0.0859], ["O", "4a", 0.2042, 0.8036, 0.4609], ["O", "4a", 0.2036, 0.3516, 0.9304]], "relaxed_in": "r²SCAN", "starting_structure": "a calculated one from the Materials Project"}, "values": {"band_gap_eV": 5.47, "gap_type": "indirect", "valence_top_at": "zone-boundary point k = (0, 0.5, 0)", "conduction_bottom_at": "Γ", "least_direct_gap_eV": 5.51, "least_direct_gap_at": "Γ", "band_gap_with_spin_orbit_eV": 5.47}, "ground_state": {"method": "r²SCAN", "program": "dft", "energy_above_hull_meV_per_atom": 0, "band_gap_eV": 4.32, "magnetic_order": "none"}, "notes_on_the_results": {"notes": ["Spin–orbit coupling doesn't change the gap in r²SCAN on this structure, and so is taken not to change HSE06's."]}, "run_times": {"this_property": ["HSE06 single point with band energies (64 atoms, 6 k-points, bands at 6 k-points): 70 s on 32 vCPUs (AMD EPYC).", "r²SCAN+SOC single point with band energies (64 atoms, 12 k-points, with a search for the band edges over many further k-points): 10 min on 16 vCPUs (AMD EPYC).", "Together these used 3.4 vCPU-hours.", "Of these, the runs added for a study of the band edges with spin–orbit coupling (methods run: r²SCAN+SOC) used 2.8 vCPU-hours.", "A calculation may also rest on runs that weren't added for it."]}}